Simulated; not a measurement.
{"formula": "Sr2SnBiAs", "space_group": "P2_1/m", "property": "refractive index and optical absorption", "method": {"name": "r²SCAN with spin–orbit coupling, by independent particles, with the shift that would give HSE06's gap without the coupling, and without excitons, local fields or phonons", "program": "dft", "known_error": "In our tests it missed 15 measured gaps of compounds of Tl, Pb or Bi by 0.4 eV on average, mostly too low, and eight refractive indices were 4% too high."}, "notes": ["Each transition is smeared by 0.1 eV, which limits how well an onset is placed.", "The remaining notes are on the crystal's structure and ground state.", "The ground state's two gaps alone don't show whether spin–orbit coupling has inverted the bands.", "Without spin–orbit coupling, the gap in r²SCAN+rVV10 of a compound of Pb, Bi or Po can be far wider than the real one, as it is in PbTe and Bi₂Te₃.", "With spin–orbit coupling a gap in r²SCAN+rVV10 is usually too narrow, unless the bands are inverted, so it needn't be nearer the real one than the gap without."], "structure": {"cell": {"a": 7.134, "b": 4.549, "c": 11.144, "beta": 105.68}, "sites": [["Sr", "2e", 0.1338, 0.25, 0.3718], ["Sr", "2e", 0.7739, 0.25, 0.0164], ["Sn", "2e", 0.3473, 0.25, 0.7788], ["Bi", "2e", 0.6383, 0.25, 0.3909], ["As", "2e", 0.9908, 0.25, 0.8195]], "relaxed_in": "r²SCAN+rVV10", "starting_structure": "a calculated one from the Alexandria database"}, "values": {"refractive_index_at_long_wavelengths": 3.56, "electronic_permittivity": 12.7, "refractive_index_at_589_nm": 3.91, "refractive_index_at_589_nm_by_polarisation": {"along b": 3.78, "at 52° from a": 3.49, "at 36° from c": 4.49}, "birefringence_at_long_wavelengths": 0.993, "birefringence_at_589_nm": 0.999, "abbe_number": null, "onset_of_direct_absorption_at_1_per_μm_eV": 0.68, "onset_above_band_gap_eV": 0.43, "onset_of_direct_absorption_at_10_per_μm_eV": 1.48, "direct_absorption_at_589_nm_per_μm": 31, "efficiency_of_an_ideal_solar_cell_0.5_μm_thick_by_direct_absorption_percent": 2.5}, "ground_state": {"method": "r²SCAN+rVV10", "program": "dft", "energy_above_hull_meV_per_atom": 54, "magnetic_order": "none"}, "notes_on_the_results": {"notes": ["Every transition is moved up by 0.14 eV, which without the coupling would make the least direct gap 0.81 eV, as in HSE06. The coupling narrows r²SCAN's least direct gap by 0.13 eV, to 0.54 eV, which the shift makes 0.68 eV. It narrows r²SCAN's band gap by 0.17 eV, and the same change turns the 0.42 eV in HSE06 into 0.25 eV.", "Some polarisation reaches 1 per μm at 0.68 eV, and at 1.31 eV all of them do, a spread of 0.63 eV. The first polarisation lies along b and the last nearly perpendicular to the bc plane, 90° apart.", "Up to 8 eV, the mean ε₂, smoothed by 0.1 eV, has a peak of 13 at 2.8 eV.", "Light of 589 nm lies above the direct gap, so the index there is the real part of a complex one, which we haven't tested and which can change fast with the wavelength. The mean index doesn't rise from 656 nm to 486, where it is 3.99 and 3.52, so it has no Abbe number.", "Sunlight (AM1.5G) offers 69.0 mA/cm² above the band gap of 0.25 eV, of which a film 500 nm thick on a mirror, with no reflection at its front, absorbs 60.0 by direct transitions. With only the radiative loss of a perfect absorber with that gap, a film's efficiency would be 2.5%.", "Without the coupling, by the same functional and shift, absorption would reach 1 per μm at 1.02 eV, which is 0.60 eV above its band gap of 0.42 eV; the spread between polarisations would be 0.70 eV; at 589 nm the absorption would be 28 per μm and the index 4.27; a film's efficiency would be 7.4%.", "The onsets share the error of HSE06's gap. In our tests on 27 semiconductors to which it gave under 1 eV, HSE06 missed the measured gap by 0.2 eV on average."]}, "run_times": {"this_property": ["r²SCAN single point, 2 runs (10 atoms): 17 s (36 k-points) and 32 s (120 k-points) on 4 vCPUs (Intel Xeon).", "r²SCAN single point with band energies (10 atoms, 72 k-points, bands at 134 k-points): 20 s on 16 vCPUs (Intel Xeon).", "r²SCAN single point with band energies, 2 runs (10 atoms, 72 k-points): 27 s (bands at 11 k-points) and 35 s (bands at 32 k-points) on 4 vCPUs (Intel Xeon).", "HSE06 single point with band energies, 3 runs (10 atoms, 50 k-points): from 36 s (bands at 9 k-points) to 45 s (bands at 4 k-points) on 16 vCPUs, summing to 2.0 min.", "r²SCAN+SOC single point with band energies (10 atoms, 48 k-points, with a search for the band edges over many further k-points): 19 s on 16 vCPUs (Intel Xeon).", "r²SCAN+SOC ground state and band symmetries (10 atoms, 96 k-points): 99 s on 16 vCPUs (Intel Xeon).", "r²SCAN+SOC single point with independent-particle optics (10 atoms, 96 k-points, 768-point k-mesh for the optics, 288 bands): 13 min on 16 vCPUs (Intel Xeon).", "r²SCAN single point with independent-particle optics (10 atoms, 96 k-points, 768-point k-mesh for the optics, 144 bands): 56 s on 16 vCPUs (Intel Xeon).", "r²SCAN single point with independent-particle optics (10 atoms, 100 k-points, 50-point k-mesh for the optics, 144 bands, k·p interpolation between the k-points): 95 s on 4 vCPUs (Intel Xeon).", "Together these used 5.1 vCPU-hours."]}}